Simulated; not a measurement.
{"formula": "W2MnB2", "space_group": "P4/mbm", "property": "phonon-limited electrical resistivity", "method": {"name": "Harmonic phonons and their coupling to each spin's electrons by linear response in PBEsol, without spin–orbit coupling, and then the Boltzmann equation with the spins held in the ground state's order, whose result our own script scales to the converged plasma energies", "program": "dft", "known_error": "It leaves out magnons and disorder of the spins, and in our tests it gave 0.24 to 0.79 times the measured resistivities of seven magnets that are ordered at 300 K, and Fe's current a polarisation of 21%, against 77% measured in a film (arXiv:2412.20531)."}, "notes": ["The mesh of phonons stands for a supercell 11 Å wide.", "The resistivity that is given without an axis is the inverse of the conductivity's mean over directions, any mean free path is a mean too, and each plasma energy a root mean square.", "Magnons and disorder of the spins are left out. They add to the resistivity and mix the two spins' currents, the more so the nearer the ordering temperature is, which isn't calculated here. Spin–orbit coupling, which mixes the spins, is left out too, and may matter with W.", "A magnet's phonons are interpolated plainly, with no correction from the mesh for the Fermi surface, which can put λ a fifth or more off.", "These numbers are for spins that are held in order, which can itself make directions differ. If the real crystal orders only below 300 K, or not at all, then at 300 K its current isn't polarised, and any disordered moments may scatter more than the phonons do.", "It's in PBEsol since we don't run r²SCAN's linear response on magnets.", "The remaining notes are on the crystal's structure and ground state.", "r²SCAN can give a metal moments that are too large, or that the real one lacks, and can choose the wrong order."], "caution": "Some of these results are doubtful; see the notes after them.", "values": {"resistivity_300K_microohm_cm": 26, "resistivity_by_axis_300K_microohm_cm": {"a": 22, "c": 37}, "current_weighted_mean_free_path_300K_nm": 6.0, "size_of_the_currents_spin_polarisation_percent": 0, "carriers_by_spin": {"each": {"plasma_energy_eV": 2.9, "states_at_fermi_level_per_eV_per_atom": 0.22, "electron_phonon_coupling_lambda": 0.39, "transport_electron_phonon_coupling": 0.4}}}, "structure": {"cell": {"a": 5.789, "c": 3.165}, "sites": [["W", "4g", 0.1776, 0.6776, 0], ["Mn", "2b", 0, 0, 0.5], ["B", "4h", 0.3869, 0.8869, 0.5]], "relaxed_in": "r²SCAN", "starting_structure": "a measured one from the Crystallography Open Database"}, "ground_state": {"method": "r²SCAN", "program": "dft", "energy_above_hull_meV_per_atom": 0, "magnetic_order": "antiferromagnetic"}, "notes_on_the_results": {"notes": ["The values aren't for the structure given, but for the one to which it relaxes again in PBEsol, where its volume is 2.0% smaller. The moments within its atoms' spheres are 28% below the ground state's.", "The two spins conduct alike along every direction, so the current isn't polarised.", "Any mean free path isn't scaled to the converged plasma energies, and its convergence wasn't checked. With an eighth of the points on the mesh for the Fermi surface, the resistivity differs by up to 3%. For any spin that carries much of the current, the full mesh's density of states is within 3% of the converged one. The phonons' own mesh wasn't refined. At q = (0, 0, 0.5), q = (0.5, 0, 0) and q = (0.5, 0.5, 0.5) in the reciprocal axes of the cell that is given, where a distortion would double the primitive cell, the phonons are merely interpolated, so an instability there could be missed."]}, "run_times": {"this_property": ["PBEsol single point, 2 runs (10 atoms, spin-polarised): 6 s (80 k-points) and 18 s (792 k-points) on 4 vCPUs (AMD EPYC).", "PBEsol relaxation (10 atoms, 350 k-points, spin-polarised, 6 steps): 10 s on 16 vCPUs (AMD EPYC).", "PBEsol DFPT electron–phonon coupling with its ground state and Boltzmann resistivity (10 atoms, 324 k-points, 12-point q-mesh, 6,144-point fine k- and q-mesh, spin-polarised): 24 min on 60 vCPUs (Intel Xeon).", "Together these used 24 vCPU-hours."]}}